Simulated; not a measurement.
{"conductor": "Ru (hcp)", "grain_boundary": "asymmetric 70° boundary (10 -6 -4 1)/(8 -6 -2 -9)", "guest": "O", "series": ["One O atom in each repeat of the asymmetric 70° boundary (10 -6 -4 1)/(8 -6 -2 -9) of Ru (hcp)"], "method_of_the_energies": "Plane-wave PAW DFT in our DFT code, at 0 K, without vibrations or spin–orbit coupling. The periodic cell has 238 atoms, and two boundaries about 16 Å apart, which an inversion makes alike. r²SCAN relaxed its atoms (to 0.015 eV/Å, on a coarser mesh, and without the program's test for saddles) and its third vector. The energies are single points on a mesh of 20 k-points in the whole zone, in a single layer along the normal, with a Gaussian smearing of 0.15 eV extrapolated to none, and with the search for lower electronic states on. Those in PBEsol and RPBE are on r²SCAN's structures, scaled evenly to each method's own bulk volume. The plane waves fade out smoothly around 540 eV in r²SCAN, 510 eV in PBEsol and 510 eV in RPBE. The segregation energy is the cost of moving the guest to the boundary from the perfect crystal, so a negative one favours the boundary. In the perfect crystal the guest has the lowest of 3 forms that r²SCAN relaxed, in holes that a learned potential proposed or in an atom's place. That cell is fixed, and has 144 sites and 66 k-points. Any of the host's atoms that are gained or lost count at the bulk's energy. The clean boundary has the same cutoffs and k-points.", "method_of_the_resistance": "Landauer transmission at zero bias between two semi-infinite perfect crystals, from plane-wave PAW DFT in our DFT code, in r²SCAN, PBEsol and LAK (the meta-GGA of Lebeda, Aschebrock and Kümmel), all on one structure. The junction's potential comes from a slab of 344 atoms, with about 15 Å or more of each crystal, k-points that span 38 Å or more, a Gaussian smearing of 0.1 eV and no search for lower electronic states. Each crystal's potential comes from a bulk run of its own. The plane waves fade out smoothly around 540 eV in r²SCAN, 510 eV in PBEsol and 570 eV in LAK. The conductance per area, G, is averaged over the electrons' energies at 300 K, with the atoms at rest, and is summed over 52 inequivalent k-points in r²SCAN, on a fixed mesh of 10×10. With G₁ and G₂ the perfect crystals' ballistic conductances, the specific resistance is 1/G − (1/G₁ + 1/G₂)/2, a formula that takes the arriving electrons' directions to be randomised. 1 fΩ m² is 10⁻¹⁵ Ω m². The junction is one boundary of the periodic cell, cut midway to the next on each side, and not relaxed again. The program's second, refined self-consistent run was left out.", "structure_found_by": "The clean boundary is the lowest that r²SCAN relaxed after a search on learned potentials. The learned potential PET-MAD relaxed one O atom in each of 152 of the boundary's holes, which gave 137 unlike sites that lie within 4 Å of its plane and beside a disturbed atom. This series takes that potential's three lowest, and others spread evenly over its ranks. This one was number 11 from the lowest, and r²SCAN relaxed it, with no annealing. The guests repeat with the cell.", "tests": "For three lone O and C atoms at such boundaries in Ru and Cu, finer meshes at the boundary changed the segregation energy by at most 0.025 eV (2.5%). A finer sum over k-points, with 15 Å of each crystal in place of 11, changed the added resistance by at most 3% of itself. Thicker grains weren't tested with a guest. Without one, grains about 1.7 times as thick changed the resistance by 7% in MoSi2, by 4% in Cu and by under 2% in seven other conductors. On 15 ordered grain boundaries in 11 conductors, 25 Å of each crystal in the slab changed the resistance by at most 0.5%. As a second code, SIESTA with TBtrans repeated 21 of our smaller general boundaries and faults in PBEsol, on the same structures and by the same formula. Of those, 9 had guests, and all were drawn at random. Our DFT code's whole resistance differed from SIESTA's by a median 0.9%, and by at most 19%.", "lab_check": "We found no usable measurement of what a known amount of an impurity adds to a boundary's resistance. On elemental metals' clean boundaries this method missed its lab check, as in earlier studies, since real polycrystals resisted up to several times as much. These energies haven't been compared with measurements.", "geometry": {"chosen": "At random, from the boundaries with unlike planes on the two sides that fit a small periodic cell, are turned by over 15° and lie over 10° from a symmetric one. It stands for a general boundary, but isn't a draw from a real film's.", "lower grain": {"plane": "(10 -6 -4 1)", "along_x": "[0 -1 1 -2]"}, "upper grain": {"plane": "(8 -6 -2 -9)", "along_x": "[-2 -5 7 0]"}, "disorientation_deg": 70, "that_smallest_equivalent_rotation's_axis_from_the_boundary's_normal_deg": 36, "largest_strain_of_either_grain_in_the_plane_percent": 0.14, "r²SCAN_lattice_constants_A": [2.704, 2.704, 4.262]}, "guests_per_nm2": 0.99, "segregation_energy_eV": {"r²SCAN": -2.19, "PBEsol": -2.24, "RPBE": -2.05}, "resistance": {"r²SCAN": {"specific_resistance_fOhm_m2": 0.825, "conductance_per_fOhm_m2": 0.6854, "perfect_crystal's_ballistic_conductance_per_fOhm_m2": {"lower grain": 1.48, "upper grain": 1.69}, "percent_of_channels_reflected": {"lower grain": 53.8, "upper grain": 59.3}, "percent_that_must_reflect_for_want_of_a_channel_at_the_same_wavevector_of_this_cell": {"lower grain": 0.0, "upper grain": 12.0}, "change_in_the_resistance_on_every_other_k_point_percent": 0.4}, "PBEsol": {"specific_resistance_fOhm_m2": 0.824, "conductance_per_fOhm_m2": 0.6846, "perfect_crystal's_ballistic_conductance_per_fOhm_m2": {"lower grain": 1.48, "upper grain": 1.68}, "percent_of_channels_reflected": {"lower grain": 53.6, "upper grain": 59.2}, "percent_that_must_reflect_for_want_of_a_channel_at_the_same_wavevector_of_this_cell": {"lower grain": 0.0, "upper grain": 13.0}, "change_in_the_resistance_on_every_other_k_point_percent": 0.1}, "LAK": {"specific_resistance_fOhm_m2": 0.837, "conductance_per_fOhm_m2": 0.6801, "perfect_crystal's_ballistic_conductance_per_fOhm_m2": {"lower grain": 1.48, "upper grain": 1.69}, "percent_of_channels_reflected": {"lower grain": 54.2, "upper grain": 59.7}, "percent_that_must_reflect_for_want_of_a_channel_at_the_same_wavevector_of_this_cell": {"lower grain": 0.0, "upper grain": 12.0}, "change_in_the_resistance_on_every_other_k_point_percent": 0.4}}, "its_range_across_methods_as_percent_of_their_mean": 1.6, "resistivity_that_one_such_boundary_across_a_line_every_10_nm_would_add_uOhm_cm": {"r²SCAN": 8.25, "PBEsol": 8.24, "LAK": 8.37}, "the_clean_boundary": {"r²SCAN_energy_J_m2": 2.21, "specific_resistance_fOhm_m2": {"r²SCAN": 0.76, "PBEsol": 0.763, "LAK": 0.765}}, "added_resistance": {"fOhm_m2": {"r²SCAN": 0.066, "PBEsol": 0.061, "LAK": 0.072}, "as_percent_of_the_clean": {"r²SCAN": 8.7, "PBEsol": 8.0, "LAK": 9.4}, "agreement": "Every method has the resistance rise.", "fOhm_m2_on_every_other_k_point": {"r²SCAN": 0.067, "PBEsol": 0.062, "LAK": 0.073}}, "the_boundary": {"about": "In r²SCAN, against the perfect crystal with as many atoms. An atom is disturbed if its dozen or so nearest neighbours lie, as a root mean square, over 0.26 Å from their places on either side. Those counts, the distances and the holes are of the host's atoms alone. A guest's neighbours reach to 1.25 times its shortest bond to another element, allowing for the atoms' sizes.", "guests": [{"height_over_the_boundary's_plane_A": 0.7, "neighbours_A": [["Ru", 2.01], ["Ru", 2.06], ["Ru", 2.08], ["Ru", 2.17]], "Voronoi_volume_A3": 11.8, "Bader_charge_e": -0.99}], "the_guest_in_the_bulk": {"sort": "an added atom", "neighbours_A": [["Ru", 1.88], ["Ru", 1.91], ["Ru", 1.91], ["Ru", 1.91]], "Voronoi_volume_A3": 9.9, "Bader_charge_e": -0.98}, "farthest_that_a_host_atom_moved_A": 0.66, "with_the_guests": {"repeat's_area_A2": 100.7, "excess_volume_A3_per_A2": 0.37, "disturbed_atoms_per_nm2": 37.7, "thickness_of_their_layer_A": 7.0, "change_in_pairs_within_3.24_A_per_nm2": {"Ru–Ru": -19.9}, "shortest_distances_A": {"Ru–Ru": {"here": 2.4, "in_the_bulk": 2.64}}, "roomiest_hole's_distance_to_its_atoms_A": {"here": 2.18, "in_the_bulk": 1.89}}, "clean": {"repeat's_area_A2": 100.7, "excess_volume_A3_per_A2": 0.29, "disturbed_atoms_per_nm2": 38.7, "thickness_of_their_layer_A": 6.9, "change_in_pairs_within_3.24_A_per_nm2": {"Ru–Ru": -16.9}, "shortest_distances_A": {"Ru–Ru": {"here": 2.39, "in_the_bulk": 2.64}}, "roomiest_hole's_distance_to_its_atoms_A": {"here": 2.11, "in_the_bulk": 1.89}}}, "structure": {"repeat_in_the_plane_A": [[9.7382, 0.0, 0.0], [4.1066, 10.3436, 0.0]], "lower_crystal": {"fills_the_heights_below_A": -0.134, "vectors_A": [[-9.7382, 0.0, 0.0], [-4.1066, -10.3436, 0.0], [-3.7427, -2.0334, 0.2681]], "atoms_A": [["Ru", 5.054, 1.687, -1.586], ["Ru", 3.558, 0.169, -0.022]]}, "atoms_between_A": [["Ru", 3.563, 0.167, -0.017], ["Ru", 10.282, 10.177, 0.017], ["Ru", 3.912, 8.487, 0.28], ["Ru", 6.548, 8.136, 0.317], ["Ru", 9.915, 6.44, 0.537], ["Ru", 2.797, 6.11, 0.543], ["Ru", 6.179, 4.417, 0.78], ["Ru", 8.794, 4.071, 0.814], ["Ru", 2.447, 2.378, 1.04], ["Ru", 5.06, 2.046, 1.081], ["Ru", 8.414, 0.348, 1.308], ["Ru", 1.315, 0.018, 1.357], ["Ru", 8.785, 8.661, 1.601], ["Ru", 11.399, 8.315, 1.658], ["Ru", 5.038, 6.619, 1.849], ["Ru", 7.665, 6.282, 1.934], ["Ru", 11.056, 4.581, 2.109], ["Ru", 3.94, 4.247, 2.148], ["Ru", 7.309, 2.563, 2.406], ["Ru", 9.939, 2.19, 2.412], ["Ru", 3.541, 0.512, 2.666], ["Ru", 6.152, 0.204, 2.68], ["Ru", 3.928, 8.842, 2.902], ["Ru", 6.523, 8.494, 2.966], ["Ru", 2.795, 6.472, 3.23], ["Ru", 9.937, 6.786, 3.252], ["Ru", 8.821, 4.406, 3.479], ["Ru", 6.18, 4.762, 3.509], ["Ru", 5.067, 2.375, 3.733], ["Ru", 2.445, 2.7, 3.757], ["Ru", 8.376, 0.707, 3.923], ["Ru", 1.296, 0.34, 4.03], ["Ru", 8.862, 8.995, 4.228], ["Ru", 11.425, 8.731, 4.335], ["Ru", 5.037, 7.01, 4.551], ["Ru", 7.667, 6.672, 4.565], ["Ru", 3.918, 4.695, 4.772], ["Ru", 11.015, 4.881, 4.811], ["Ru", 9.935, 2.516, 5.008], ["Ru", 7.268, 2.922, 5.098], ["Ru", 3.604, 0.775, 5.354], ["Ru", 6.212, 0.493, 5.473], ["Ru", 2.744, 6.85, 5.801], ["Ru", 9.813, 7.339, 6.005], ["Ru", 8.739, 4.891, 6.006], ["Ru", 7.172, 8.634, 6.15], ["Ru", 6.11, 5.229, 6.259], ["Ru", 4.944, 2.822, 6.266], ["Ru", 8.826, 0.036, 6.294], ["Ru", 2.303, 2.776, 6.543], ["Ru", 1.546, 0.191, 6.677], ["Ru", 4.633, 8.241, 6.71], ["Ru", 3.558, 4.904, 7.202], ["Ru", 9.44, 2.312, 7.38], ["O", 11.321, 7.296, 7.441], ["Ru", 10.644, 4.698, 7.559], ["Ru", 6.907, 1.764, 7.631], ["Ru", 11.232, 9.286, 7.684], ["Ru", 7.695, 6.729, 7.897], ["Ru", 4.141, 1.426, 8.147], ["Ru", 7.903, 4.173, 8.161], ["Ru", 8.727, 9.152, 8.231], ["Ru", 5.072, 6.426, 8.539], ["Ru", 5.405, 3.749, 8.604], ["Ru", 6.119, 8.809, 8.735], ["Ru", 1.561, 1.188, 8.862], ["Ru", 12.061, 6.12, 9.111], ["Ru", 2.719, 3.458, 9.132], ["Ru", 8.735, 0.712, 9.274], ["Ru", 3.525, 8.466, 9.323], ["Ru", 9.45, 5.719, 9.635], ["Ru", 9.867, 3.123, 9.729], ["Ru", 6.105, 0.325, 9.754], ["Ru", 10.57, 8.13, 9.94], ["Ru", 6.838, 5.357, 10.153], ["Ru", 7.234, 2.694, 10.212], ["Ru", 7.599, 10.322, 10.362], ["Ru", 7.97, 7.74, 10.369], ["Ru", 4.228, 5.007, 10.643], ["Ru", 4.614, 2.332, 10.694], ["Ru", 4.98, 9.972, 10.889], ["Ru", 5.363, 7.374, 10.966], ["Ru", 11.372, 4.65, 11.228], ["Ru", 2.008, 2.001, 11.303], ["Ru", 12.092, 9.607, 11.459], ["Ru", 12.489, 7.018, 11.511], ["Ru", 8.728, 4.251, 11.756], ["Ru", 9.108, 1.608, 11.776], ["Ru", 9.461, 9.235, 11.989], ["Ru", 9.852, 6.62, 12.062], ["Ru", 6.109, 3.869, 12.278], ["Ru", 6.478, 1.241, 12.297], ["Ru", 6.858, 8.874, 12.52], ["Ru", 7.233, 6.266, 12.588], ["Ru", 3.499, 3.512, 12.808], ["Ru", 3.871, 0.888, 12.851], ["Ru", 4.233, 8.506, 13.077], ["Ru", 4.612, 5.888, 13.108], ["Ru", 10.594, 3.14, 13.351], ["Ru", 1.243, 0.523, 13.387], ["Ru", 11.35, 8.136, 13.607], ["Ru", 11.729, 5.519, 13.66], ["Ru", 7.98, 2.77, 13.877], ["Ru", 8.362, 0.151, 13.92], ["Ru", 8.728, 7.765, 14.145], ["Ru", 9.101, 5.154, 14.196], ["Ru", 5.366, 2.406, 14.413], ["Ru", 9.847, 10.13, 14.455], ["Ru", 6.104, 7.396, 14.678], ["Ru", 6.483, 4.784, 14.723], ["Ru", 2.743, 2.038, 14.948], ["Ru", 7.223, 9.765, 14.99], ["Ru", 3.488, 7.024, 15.213], ["Ru", 3.863, 4.409, 15.261], ["Ru", 9.858, 1.668, 15.487], ["Ru", 4.602, 9.402, 15.535], ["Ru", 10.6, 6.66, 15.753], ["Ru", 10.978, 4.044, 15.799], ["Ru", 7.236, 1.303, 16.026], ["Ru", 11.722, 9.027, 16.064]], "upper_crystal": {"fills_the_heights_above_A": 16.176, "vectors_A": [[-9.7382, 0.0, 0.0], [-4.1066, -10.3436, 0.0], [0.7426, 4.988, 0.2679]], "atoms_A": [["Ru", 7.979, 6.29, 16.288], ["Ru", 8.357, 3.674, 16.332]]}}, "run_times": ["relaxations of the guest in the boundary's holes, on the learned potential PET-MAD (238 atoms): 637 s on 32 vCPUs (AMD EPYC).", "r²SCAN relaxation of the boundary with its guest, in our DFT code (238 atoms): 34 s on one H200.", "r²SCAN single points of the grains' perfect crystals, in our DFT code, 2 runs (2 atoms): 10 to 12 s each on one H200.", "r²SCAN relaxation of the clean boundary, in our DFT code (236 atoms): 16 s on one H200.", "relaxations of the guest in the perfect crystal's holes, on the learned potential PET-MAD (145 atoms): 95 s on 16 vCPUs (Intel Xeon).", "r²SCAN relaxation of the guest in the perfect crystal, in our DFT code, 3 runs (144 to 145 atoms): 184 to 344 s each on 16 vCPUs (AMD EPYC).", "r²SCAN single point of the perfect supercell, in our DFT code (144 atoms): 56 s on 16 vCPUs (AMD EPYC).", "r²SCAN single point of the guest in the perfect crystal, in our DFT code (145 atoms): 90 s on one H200.", "r²SCAN single point of the perfect supercell, in our DFT code (144 atoms): 72 s on one H200.", "PBEsol relaxation of the bulk, in our DFT code (2 atoms): 8 s on 16 vCPUs (AMD EPYC).", "PBEsol single point of the guest in the perfect crystal, in our DFT code (145 atoms): 56 s on one H200.", "PBEsol single point of the perfect supercell, in our DFT code (144 atoms): 40 s on one H200.", "RPBE relaxation of the bulk, in our DFT code (2 atoms): 9 s on 16 vCPUs (AMD EPYC).", "RPBE single point of the guest in the perfect crystal, in our DFT code (145 atoms): 57 s on one H200.", "RPBE single point of the perfect supercell, in our DFT code (144 atoms): 44 s on one H200.", "r²SCAN single point of the bicrystal with its guests, in our DFT code (238 atoms): 95 s on one H100.", "PBEsol single point of the bicrystal with its guests, in our DFT code (238 atoms): 49 s on one H200.", "PBEsol single points of the grains' perfect crystals, in our DFT code (2 atoms): 13 s on one H200.", "RPBE single point of the bicrystal with its guests, in our DFT code (238 atoms): 54 s on one H100.", "RPBE single points of the grains' perfect crystals, in our DFT code (2 atoms): 9 s on one H200.", "r²SCAN single point of the bicrystal, in our DFT code (236 atoms): 90 s on one H200.", "PBEsol single point of the bicrystal, in our DFT code (236 atoms): 50 s on one H200.", "RPBE single point of the bicrystal, in our DFT code (236 atoms): 46 s on one H200.", "r²SCAN transmission in our DFT code, 2 runs (343 to 344 atoms): 297 to 307 s each on one H200.", "PBEsol transmission in our DFT code (344 atoms): 309 s on one H100.", "LAK transmission in our DFT code, 2 runs (343 to 344 atoms): 324 to 338 s each on one H200.", "PBEsol transmission in our DFT code (343 atoms): 279 s on one H200.", "r²SCAN relaxation of the boundary with its guests taken out again, in our DFT code (236 atoms): 24 s on one H200."]}